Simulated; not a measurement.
{"formula": "NaSr3RuO6", "space_group": "R-3c", "property": "relaxed structure and formation energy", "method": {"name": "r²SCAN", "program": "dft", "known_error": "On oxides and halides in our tests, it missed measured formation enthalpies by 0.07 eV per atom and volumes by 1% on average. Its competing phases and elements may have used one too. Put on one zero, their energies agreed within 0.13 meV per atom in nine of ten, but about one magnetic run in fifty ended in another state."}, "notes": ["A learned potential took the relaxation's first steps, and DFT finished it. No distortion of lower symmetry was looked for, except any that an order of spins or orbitals brings, so the crystal may be unstable against one.", "The hull is built from a list of measured and predicted phases of these elements, in the same method. Most of those were relaxed by a learned potential and then loosely by DFT, which in a few left the potential's cell as it was.", "In our tests the cohesive energies of 22 transition metals missed by 0.4 eV per atom on average, and a compound carries its elements' errors in proportion.", "The formation energy is relative to bcc Na, fcc Sr (ferromagnetic in r²SCAN, unlike the real metal; the moments lower that metal by about 8 meV per Sr atom), hcp Ru and O₂ molecules.", "Our list of phases has no other structure of this formula, so none was compared.", "The calculation leaves out spin–orbit coupling, which is strong on Ru, and can change or remove the moments, and with them the order and any gap.", "r²SCAN can choose the wrong magnetic order, or give one to a crystal that really has none."], "caution": "Some of these results are doubtful; see the notes after them.", "values": {"formation_energy_eV_per_atom": -2.429, "energy_above_hull_meV_per_atom": 0, "cohesive_energy_eV_per_atom": 5.14, "band_gap_eV": 1.63, "gap_is_direct": true, "least_direct_gap_eV": 1.63, "density_g_per_cm3": 5.2, "volume_Å3_per_atom": 14.01, "magnetic_order": "antiferromagnetic", "kind_of_order_is_decided_in_this_method": true, "net_moment_μB_per_formula_unit": 0.0, "dimensions_of_bonding": 3, "is_polar": false, "nearest_neighbours_Å": {"Ru–O": 1.98, "Na–O": 2.37, "Sr–O": 2.54}, "neighbours": {"Na": "6 O at 2.37 Å [distorted NaO₆ trigonal prism]", "Sr": "8 O at 2.54 to 2.77 Å", "Ru": "6 O at 1.98 Å [RuO₆ octahedron]", "O": "1 Ru at 1.98 Å, 1 Na at 2.37 Å and 4 Sr at 2.54 to 2.77 Å"}, "shortest_distances_of_other_pairs_Å": {"Na–Ru": 2.88, "Sr–Ru": 3.24, "Na–Sr": 3.45, "Sr–Sr": 3.64}, "lowest_mixture_of_other_formulas": [{"formula": "Sr4Ru2O9", "space_group": "P321", "share_of_atoms": 0.455, "formation_energy_eV_per_atom": -2.319, "structure_is_from": "the Materials Project"}, {"formula": "SrO", "space_group": "Fm-3m", "share_of_atoms": 0.303, "formation_energy_eV_per_atom": -2.976, "structure_is_from": "the Materials Project"}, {"formula": "Na3RuO4", "space_group": "C2/m", "share_of_atoms": 0.242, "formation_energy_eV_per_atom": -1.598, "structure_is_from": "the Materials Project"}], "energy_above_that_mixture_meV_per_atom": -86}, "measured": ["Measured at an unlisted temperature: a = 9.607 Å and c = 11.513 Å (Zeitschrift für Naturforschung B 50, 581, 1995; COD 2002676). The relaxed volume is 0.5% larger. In the measured cell, the relaxed fractional coordinates put every atom within 0.02 Å of its measured place.", "Measured: volume 13.94 Å³/atom (diffraction)."], "structure": {"cell": {"a": 9.632, "c": 11.511}, "sites": [["Na", "6a", 0, 0, 0.25], ["Sr", "18e", 0.3581, 0, 0.25], ["Ru", "6b", 0, 0, 0], ["O", "36f", 0.0229, 0.1774, 0.4005]], "relaxed_in": "r²SCAN", "before_relaxation": {"source": "a measured one from the Crystallography Open Database", "space_group": "R-3c", "cell": {"a": 9.607, "c": 11.513}, "sites": [["Na", "6a", 0, 0, 0.25], ["Sr", "18e", 0.3577, 0, 0.25], ["Ru", "6b", 0, 0, 0], ["O", "36f", 0.024, 0.1787, 0.4009]]}}, "notes_on_the_results": {"notes": ["Through its 6 O, Na shares faces with 2 Ru, edges with 9 Sr, and corners with 6 Sr. Through its 8 O, Sr shares faces with 4 Sr and 2 Ru, edges with 3 Na and 4 Sr, and corners with 2 Na, 4 Sr and 2 Ru. Through its 6 O, Ru shares faces with 2 Na and 6 Sr, and corners with 6 Sr.", "The relaxed crystal is itself among the listed phases, one from the Materials Project, and the Materials Project or the COD lists a sample in its space group.", "The band gap is direct, at the zone-boundary point k = (0.5, 0, 0.5). The valence bands are as high at the zone-boundary point k = (0, 1, 0.5), to within 0.01 eV. Here k is in the reciprocal axes of the conventional cell.", "Without a U, the gap in r²SCAN of a compound with moments on an open d shell can be several times too narrow."]}, "run_times": {"relaxation_and_ground_state": ["r²SCAN single point, 5 runs: from 10 s (22 atoms, 32 k-points, light settings) to 32 s (44 atoms, 16 k-points, spin-polarised, light settings) on 4 vCPUs (AMD EPYC), summing to 89 s.", "r²SCAN single point, 5 runs (spin-polarised): from 11 s (22 atoms, 128 k-points) to 16 s (44 atoms, 16 k-points, light settings) on 16 vCPUs (AMD EPYC), summing to 70 s.", "r²SCAN relaxation (22 atoms, 32 k-points, spin-polarised, 5 steps): 22 s on 16 vCPUs (AMD EPYC).", "r²SCAN single point with band energies, 3 runs (22 atoms, 128 k-points, spin-polarised): from 18 s (bands at 38 k-points) to 25 s (bands at 55 k-points) on 16 vCPUs (AMD EPYC), summing to 67 s.", "Together these used 48 vCPU-minutes."]}}